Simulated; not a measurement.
{"formula": "VNiPd2", "space_group": "I4/mmm", "property": "electric field gradients and quadrupole couplings", "method": {"name": "r²SCAN", "program": "our DFT code", "known_error": "In our tests on 74 crystals, none a known magnet or with a U, 83 quadrupole couplings lay typically 10% from the measured ones, but small ones can be far off, and in four salts with nearly degenerate d orbitals Fe's Mössbauer splittings were mostly 1.6 to 3 times too large."}, "notes": ["The gradients are for atoms at rest. Vzz is the tensor's principal value of largest size. A coupling is the size of eQVzz/h, for the isotope's tabulated quadrupole moment Q (Stone, IAEA, INDC(NDS)-0833, 2021).", "The gradient at Pd is what is left of large parts that cancel. In our repeats of gradients over 0.3 × 10²¹ V/m² that passed our other checks, our DFT code's and VASP's sizes differed by over a quarter at 3 of 36 sites of Pd and 12 of 55 of Pt.", "The gradient at Ni is less sure than the known error says. In our repeats of gradients over 0.3 × 10²¹ V/m² that passed our other checks, our DFT code's and VASP's sizes differed by over a quarter at 17 of 48 sites of Ni and 12 of 44 of Ir, against 4% of all others.", "The gradients are those of the magnetic state, whose order, uneven filling of the orbitals or slight distortion can give a site a gradient or an asymmetry that the structure's symmetry forbids. Where it makes a site's atoms differ, the largest is given. An NQR line leaves out the hyperfine field of that order, which would split it.", "The remaining notes are on the crystal's structure and ground state.", "r²SCAN can give a metal moments that are too large, or that the real one lacks, and can choose the wrong order."], "caution": "Some of these results are doubtful; see the notes after them.", "structure": {"cell": {"a": 3.771, "c": 7.507}, "sites": [["V", "2a", 0, 0, 0], ["Ni", "2b", 0, 0, 0.5], ["Pd", "4d", 0, 0.5, 0.25]], "relaxed_in": "r²SCAN", "starting_structure": "a calculated one from the Alexandria database"}, "values": {"sites": {"V": {"Vzz_1e21_V_per_m2": 0.11, "asymmetry": 0.25, "Vzz_axis": "at right angles to c (towards a neighbouring Ni)", "isotope": "51V", "quadrupole_coupling_size_MHz": 0.142, "highest_NQR_line_MHz": 0.03}, "Ni": {"Vzz_1e21_V_per_m2": -5.93, "asymmetry": 0.21, "isotope": "61Ni", "quadrupole_coupling_size_MHz": 23.2, "highest_NQR_line_MHz": 11.7}, "Pd": {"Vzz_1e21_V_per_m2": 4.34, "asymmetry": 0.05, "isotope": "105Pd", "quadrupole_coupling_size_MHz": 69.3, "highest_NQR_line_MHz": 20.8}}}, "ground_state": {"method": "r²SCAN", "program": "our DFT code", "energy_above_hull_meV_per_atom": 54, "magnetic_order": "antiferromagnetic"}, "notes_on_the_results": {"notes": ["At V, a coarser mesh of k-points changes the gradient by 33%.", "By Löwdin's projections, V's d orbitals hold 3.79 electrons, and dxy + dx²−y² − (dxz + dyz)/2 − dz² is −0.01, with z along the axis of Vzz. These counts move charge from anions to cations, so they compare only between sites with like neighbours, and to about 0.03 electron. A positive imbalance makes Vzz more positive, but uneven p orbitals, which aren't counted, often outweigh it.", "At Ni and Pd, a coarser mesh of k-points may change the gradient by up to a quarter, or by 0.04 × 10²¹ V/m² where it is small.", "The remaining notes are on the crystal's structure and ground state.", "The crystal's relaxation began in space group Cmcm with 8 atoms in the primitive cell, and ended within 0.03 Å of the higher symmetry of space group I4/mmm."]}, "run_times": {"this_property": ["Our DFT code, r²SCAN single point with electric field gradients, 2 runs (16 atoms, spin-polarised): 80 s (420 k-points) and 2.5 min (864 k-points) on 16 vCPUs (AMD EPYC).", "Our DFT code, r²SCAN single point (16 atoms, 420 k-points, spin-polarised): 92 s on 16 vCPUs (AMD EPYC).", "Together these used 86 vCPU-minutes."]}}